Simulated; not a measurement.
{"formula": "CdGaPS", "space_group": "R3m", "property": "point defect", "of": {"defect": "Si on Ga's site"}, "method": {"name": "r²SCAN supercell at one k-point, searched from several starting structures in PBEsol, corrected for its size, and set against HSE06's band edges", "program": "VASP 6.6.1, with our DFT code for the band edges and the permittivity, and pydefect 0.10.1 for the correction"}, "notes": ["Charges from +1 to −3 were calculated, in a supercell of 48 atoms whose images lie 10.6 Å apart. There, at one mean-value k-point, away from Γ, VASP relaxed 20 defect structures with PBEsol, and then, with r²SCAN, the best at each charge that the defect held. A relaxation stops, often at its first step in the second functional, once it is predicted to gain under 4 meV more in the first or 8 meV in the second, and that gain is counted. One that runs out of steps may have up to 50 meV left. The size correction (after Kumagai and Oba) uses a static permittivity of 10.5 to 10.6 by axis.", "Only the nearest neighbours are listed, so longer bonds may be left out.", "The remaining notes are on the crystal's structure and ground state.", "The gap in r²SCAN is typically 20 to 30% too narrow, by our tests."], "caution": "Some of these results are doubtful; see the notes after them.", "values": {"host_band_gap_eV": 2.13, "stable_charges": [1, 0], "transition_levels": [{"charges": "+1/0", "above_valence_band_eV": 2.11, "below_conduction_band_eV": 0.02, "kind": "shallow donor"}], "formation_energy_with_fermi_level_at_valence_band_top_eV": {"+1": -1.05, "0": 1.06, "-1": 3.89}, "formation_energy_with_fermi_level_in_mid_gap_eV": 0.02, "growth_for_these_energies": {"favours_the_defect": "most", "chemical_potentials_from_elements_at_0_K_eV": {"Si": 0.0, "Ga": -0.67}, "in_equilibrium_with": ["the phases into which the crystal would decompose, in its place", "elemental Si", "solid CdS from the Materials Project", "solid GaP from the Materials Project", "solid CdSiP₂ from the Materials Project", "solid Cd₄SiS₆ from the Materials Project"]}}, "structure": {"cell": {"a": 3.949, "c": 19.997}, "sites": [["Cd", "3a", 0, 0, 0], ["Ga", "3a", 0, 0, 0.4949], ["P", "3a", 0, 0, 0.1261], ["S", "3a", 0, 0, 0.6112]], "relaxed_in": "r²SCAN", "starting_structure": "a calculated one, made by putting other elements into a structure from the Materials Project or the Crystallography Open Database and relaxing it with the learned potential PET-OMat"}, "ground_state": {"method": "r²SCAN", "program": "our DFT code", "energy_above_hull_meV_per_atom": 39, "magnetic_order": "none"}, "notes_on_the_results": {"notes": ["Aligned by the mean electrostatic potential, HSE06's valence-band top lies 0.29 eV below r²SCAN's, and its conduction-band bottom 0.17 eV above r²SCAN's, whose gap is 1.67 eV with the supercell's settings. Unless it is said below, a deep level stays put while those edges move, so its depth changes by that edge's shift.", "The level (+1/0) is shallow: no deeper state of its electron was found by a search that began in PBEsol, and a hydrogen-like model with a calculated band mass of 0.14 free-electron masses binds it by roughly 0.017 eV. No negative state was found to be stable in the gap (though the crossing (+1/−1) lies only 0.34 eV inside the conduction band).", "At a charge of +1, it has 1 S at 2.17 Å and 3 P at 2.30 Å, where Ga had 1 S at 2.33 Å and 3 P at 2.39 Å.", "At a charge of −1 it or the atoms near it can rearrange, but the best such structure that was found misses being stable by 0.70 eV where it comes nearest: it has 3 P at 2.36 Å, where Ga had 1 S at 2.33 Å and 3 P at 2.39 Å (of which 1 S is now 3.44 Å away), and lies 1.2 Å off the site.", "These energies put the crystal 39 meV per atom above its competing phases of other formulas, so it is taken as level with them, which narrows the chemical potentials' range or fixes them.", "With the Fermi level at the valence-band top, the formation energy is 7.02 eV at a charge of −2 and 10.44 eV at −3. By these runs those charges are never stable, and in a larger cell the defect may not keep them.", "With the Fermi level less than 1.05 eV above the valence-band top its energy is below zero, so it would form until it had pushed the Fermi level back."], "on_the_method": {"known_error": "Twenty donors' levels were 0.15 eV from measured ones on average, but the seven deeper than 0.1 eV were 0.4 off and the worst 1.4; formation energies were 0.5 eV off for Schottky and Frenkel pairs, nearly all in halides, and a like calculation of neutral oxygen vacancies was 0.8 eV off."}}, "run_times": {"this_property": ["Our DFT code, r²SCAN single point (4 atoms, 108 k-points): 5 s on 4 vCPUs (AMD EPYC).", "Our DFT code, HSE06 single point (4 atoms, 108 k-points): 11 s on 16 vCPUs (AMD EPYC).", "Our DFT code, r²SCAN single point with band energies (4 atoms, 256 k-points, bands at 4 k-points): 8 s on 4 vCPUs (AMD EPYC).", "Our DFT code, r²SCAN DFPT Γ-point phonons, permittivity and Born charges with their ground state (4 atoms, 196 k-points, 784-point k-mesh for the density and further k-points of its own for the field's response): 95 s on 4 vCPUs (AMD EPYC).", "pydefect, finite-size charge corrections, 21 runs: 2 to 3 s each on 4 vCPUs, summing to 51 s.", "Its runs, timed or not, include those on the perfect crystal, and any on an element, but not those behind its hull of competing phases."]}}